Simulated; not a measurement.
{"formula": "(C6H8N4)I2", "space_group": "C2/m", "property": "lattice thermal conductivity", "of": {"temperature_K": 600}, "method": {"name": "the phonons' Boltzmann equation with three-phonon, four-phonon and isotope scattering, and wave-like tunnelling between branches, on forces from r²SCAN+rVV10", "program": "The DFT code, phono3py 4.13 and FourPhonon 1.3, with our own scripts for the force constants", "known_error": "In our tests near 300 K, some in PBEsol, crystals that were too anharmonic for this method or had imaginary modes came out at 0.3 to 4 times the measured value."}, "notes": ["An element's sites are numbered in the order in which the structure lists them.", "Wavevectors q are in the reciprocal axes of the conventional cell.", "The values leave out spin–orbit coupling.", "The remaining notes are on the crystal's structure and ground state.", "In a crystal of molecules, the gap in r²SCAN+rVV10 was typically 35 to 45% narrower than by G₀W₀ in our tests.", "With spin–orbit coupling a gap in r²SCAN+rVV10 is usually too narrow, so it needn't be nearer the real one than the gap without."], "caution": "Some of these results are doubtful; see the notes after them.", "values": {"conductivity_W_per_m_K": null}, "structure": {"cell": {"a": 13.469, "b": 7.499, "c": 5.145, "beta": 107.75}, "sites": [["C", "4i", 0.0367, 0, 0.1359], ["C", "8j", 0.0796, 0.1484, 0.2951], ["H", "8j", 0.0679, 0.2896, 0.257], ["H", "8j", 0.1863, 0.1592, 0.6987], ["N", "8j", 0.1442, 0.0891, 0.5299], ["I", "4i", 0.3422, 0, 0.1441]], "relaxed_in": "r²SCAN+rVV10", "starting_structure": "a measured one from the Crystallography Open Database"}, "ground_state": {"method": "r²SCAN+rVV10", "program": "dft", "energy_above_hull_meV_per_atom": 240, "magnetic_order": "none"}, "notes_on_the_results": {"notes": ["The conductivity isn't settled, since the calculation gives its phonons a mean width of 41.2% of their frequencies, counting none as over 100%, which is too wide for the method, whose limit is 8%. That width may be the method's error, since the crystal has stiff bonds, with phonons up to 3360 cm⁻¹, and where such bonds swing, as in a molecular ion, this method can overstate four-phonon scattering. Without four-phonon scattering, whose calculated rates are unsure once they are so high, the mean width would be 4.0%. The fitted force constants give no imaginary phonon.", "Much of the heat would pass by tunnelling between modes, which this method overestimates in a crystal of weakly bound layers, chains or molecules. The solution itself came to 2.11 W/(m K), as a mean over directions. That and the figures below may be far off, and count as no values. In our tests, crystals that were too anharmonic mostly came out at 0.4 to 0.9 times their measured conductivities, but CuI at 4 times. The force constants were fitted to the forces in 70 randomly displaced supercells, with Born charges found by perturbation theory with r²SCAN.", "By direction, the solution came to 0.48 W/(m K) along a, 3.58 along b and 1.63 along c, and its principal values are 0.16, 2.59 and 3.58. The lowest lies 21° from a. The lowest isn't settled, since much of it is tunnelling between modes, which this method overestimates across weakly bound layers or chains. The middle principal value, 2.59, may be too high, since 94% of it is tunnelling between modes, which this method overestimates across weakly bound chains or molecules.", "The heat capacity is 2.13 MJ/(m³ K). In displacements as large as classical thermal motion's, the cubic forces are 15% of the harmonic ones. The strongest bonds set that figure, which says little of a loosely held atom. Over all the modes, most of which carry little heat, the phonons' widths are on average 41.2% of their frequencies, and would be 4.0% without four-phonon scattering. Four-phonon collisions make 55% of the scattering of those that carry the heat.", "Half of the heat is carried by phonons below 27 cm⁻¹, and nine tenths below 71, in a spectrum that reaches 3360 and whose widest gap runs from 1651 to 3233. Half is carried by free paths of over 2.7 nm, in modes that hold 0.55% of the heat capacity. Half is carried by phonons that are faster than 2.0 km/s, and half by those that live longer than 1.2 ps. These medians follow whichever modes still carry the heat, so more scattering can raise them.", "By frequency, in steps of 20 cm⁻¹ from zero, the shares of the heat are 25, 46, 12, 7, 1, 1, 0, 0, 1 and 1%, with 5% above 200. By branch, counted from the lowest at each wavevector, the first 6 carry 29, 26, 21, 4, 6 and 5%, and the other 54 together 10%.", "These are the 8 modes with the largest shares of the heat on this mesh of 378 wavevectors, each with its number of equivalent wavevectors, its frequency, speed and lifetime, and their joint share: branch 3 at q = (1/3, 0, 0), ×2, 25 cm⁻¹, 4.3 km/s, 2.0 ps, 5.2%; branch 3 at q = (0, 1/7, 0), ×2, 25 cm⁻¹, 3.8 km/s, 3.3 ps, 4.6%; branch 2 at q = (1/3, 0, 0), ×2, 19 cm⁻¹, 2.7 km/s, 3.4 ps, 3.4%; branch 2 at q = (2/3, 0, −1/9), ×2, 21 cm⁻¹, 4.0 km/s, 2.2 ps, 3.0%; branch 1 at q = (0, 0, 1/9), ×2, 10 cm⁻¹, 2.6 km/s, 3.5 ps, 2.8%; branch 1 at q = (1/3, 0, −1/9), ×2, 9 cm⁻¹, 3.9 km/s, 1.2 ps, 2.4%; branch 1 at q = (0, 1/7, 1/9), ×4, 11 cm⁻¹, 1.6 km/s, 4.6 ps, 2.3%; branch 1 at q = (1/3, 2/7, −1/9), ×4, 25 cm⁻¹, 2.1 km/s, 3.0 ps, 2.1%. The modes nearest Γ also stand for the longer waves that the mesh misses, so their shares, and those of the lowest frequencies, depend on the mesh. The four-phonon rates are sampled at random, so the lifetime and share of a mode that is scattered mostly that way can be far off.", "It would be 16% higher without four-phonon scattering, the same with one isotope of each element, and the same by relaxation times. Tunnelling between modes gives 94% of it, or 2.0 W/(m K), which is left out of the shares of the heat above. In grains of 100 nm, whose walls scatter every phonon, it is 2.11 W/(m K), or 100% as much. That includes 2.0 W/(m K) of tunnelling, which was calculated again with the walls' scattering added to the modes' widths. Of the heat in those grains, tunnelling aside, half is carried below 27 cm⁻¹ and nine tenths below 78, and the lowest three branches carry 75%. Tunnelling isn't calculated again for the mean values without four-phonon scattering and with one isotope of each element, but is held at 2.0 W/(m K).", "By the fitted force constants, the lowest optical mode at Γ is 39 cm⁻¹, moving the atoms mostly along b, with 43% of its kinetic energy on I, 35% on N and 14% on C (13% on C2); and the lowest mode of the waves that double the cell, at the zone-boundary point q = (1, 0, 0), is 21 cm⁻¹, moving the atoms mostly along b, with 50% of its kinetic energy on I, 31% on N and 13% on C (12% on C2). Under 40 cm⁻¹ the fit can be off by tens of cm⁻¹, and can hide a weak instability. A mode can be low because its atoms are heavy, so these shares needn't show which atom is held most loosely.", "At 600 K its phonons are strongly damped. Heat then also shifts their frequencies, which is left out, and can change the value by a third or more. The widths and the four-phonon share may be too high, and the conductivity too low, since the crystal has stiff bonds, with phonons up to 3360 cm⁻¹, and where such bonds swing, as in a molecular ion, this method can overstate four-phonon scattering. Hydrogen's zero-point motion is large, and its effect on the force constants is left out. In our test, r²SCAN gave LiH 1.5 times its measured conductivity, and NaH 3 times a pressed pellet's.", "In its harmonic spectrum, by frozen waves, a mode at Γ or on the zone's boundary is too soft, beside the calculation's noise, to be sure of its frequency or that it's real."]}, "run_times": {"this_property": ["Drawing of randomly displaced supercells: 1 s on 4 vCPUs (AMD EPYC).", "r²SCAN+rVV10 single point, 72 runs: from 5 s to 31 s (both of those: 100 atoms, 4 k-points) on 16 vCPUs, summing to 14 min.", "r²SCAN+rVV10 single point, 2 runs (60 atoms, 3 k-points): 9 s each on 4 vCPUs (Intel Xeon).", "r²SCAN DFPT permittivity and Born charges with their ground state (20 atoms, 36 k-points, further k-points of its own for the field's response): 12 s on 16 vCPUs (AMD EPYC).", "phono3py and FourPhonon, phonon Boltzmann transport with three-phonon scattering and randomly sampled four-phonon processes, after a fit of force constants to given forces (20 atoms, 378 three-phonon q-points): 6.7 min on 16 vCPUs (AMD EPYC).", "Together these used 5.5 vCPU-hours."]}}